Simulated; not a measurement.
{"formula": "SnNbF6", "space_group": "C2/m", "property": "band gap and magnetic moments under pressure", "method": {"name": "r²SCAN, from cells of slightly less and more volume with the shape and atoms relaxed, at 0 K", "program": "dft", "known_error": "In our tests of r²SCAN on nine mostly stiff crystals without moments, the gap's dE/d ln V was on average 1.0 eV from the measured one and its dE/dP 7 meV per GPa, though a soft crystal's error per GPa can be many times that, and those tests say nothing of a magnet's slopes."}, "notes": ["The slopes leave out spin–orbit coupling, which can change them.", "The remaining notes are on the crystal's structure and ground state.", "r²SCAN can choose the wrong magnetic order, or give one to a crystal that really has none."], "caution": "Some of these results are doubtful; see the notes after them.", "structure": {"cell": {"a": 9.697, "b": 6.296, "c": 5.795, "beta": 121.13}, "sites": [["Sn", "2a", 0, 0, 0], ["Nb", "2d", 0, 0.5, 0.5], ["F", "4i", 0.2825, 0, 0.1632], ["F", "8j", 0.0557, 0.2699, 0.3298]], "relaxed_in": "r²SCAN", "starting_structure": "a calculated one from the Alexandria database"}, "values": {"gap_slope_with_pressure_meV_per_GPa": -62.8, "gap_slope_with_log_volume_eV": 0.55, "least_direct_gap_slope_with_log_volume_eV": -0.07, "log_moment_slope_with_log_volume": 0.03, "hydrostatic_bulk_modulus_GPa": 8.7}, "ground_state": {"method": "r²SCAN", "program": "dft", "energy_above_hull_meV_per_atom": 99, "band_gap_eV": 0.61, "band_gap_with_spin_orbit_eV": 0.59, "magnetic_order": "ferromagnetic", "kind_of_order_is_decided_in_this_method": false}, "notes_on_the_results": {"notes": ["With 2% less and more volume (steps of 0.02 in ln V), and the shape and atoms relaxed, in the same magnetic order, the pressure changes by +0.19 and −0.16 GPa, which is a bulk modulus of 8.7 GPa. Each 1% of volume changes a by 0.75%, b by 0.03% and c by 0.55%, and the angles too.", "The r²SCAN gap changes by −11 meV when squeezed and by +11 meV when stretched, so dE/d ln V is 0.55 eV and dE/dP is −62.8 meV per GPa.", "The least direct gap changes by +1 meV when squeezed and by −2 meV when stretched, so its dE/d ln V is −0.07 eV and its dE/dP is 8.4 meV per GPa.", "The integral of the spin density's size, which is 0.13 μB per atom, changes by −0.05% when squeezed and by +0.06% when stretched, so d ln m/d ln V is 0.03. The net moment doesn't change.", "Its elastic constants didn't settle whether the structure is mechanically stable, and these results are for it with its symmetry kept.", "A slope of under 1 eV in the volume is within the method's error, so even its sign is unsure.", "The remaining notes are on the crystal's structure and ground state.", "The crystal's relaxation began in space group Fm-3m with 8 atoms in the primitive cell, and didn't keep that symmetry.", "The magnetic order is undecided, since the lowest states are too close to rank with confidence.", "The gap depends on the order: in r²SCAN and on the same k-points, another state, with opposed spins and no net moment, has a gap that is 0.16 eV wider.", "Without a U, the gap in r²SCAN of a compound with moments on an open d shell can be several times too narrow."]}, "run_times": {"this_property": ["r²SCAN relaxation in a fixed cell, 9 runs (32 atoms, 72 k-points, spin-polarised): from 60 s (4 steps) to 1.7 min (6 steps) on 16 vCPUs (AMD EPYC), summing to 11 min.", "r²SCAN single point, 3 runs (8 atoms, 252 k-points, spin-polarised): 9 s each on 16 vCPUs (AMD EPYC), summing to 27 s.", "r²SCAN single point with band energies, 3 runs (8 atoms, 252 k-points, bands at 74 k-points, spin-polarised): 11 to 12 s each on 16 vCPUs (AMD EPYC), summing to 35 s.", "Together these used 3.3 vCPU-hours."]}}